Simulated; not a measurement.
{"formula": "SrMoON2", "space_group": "P1", "property": "band gap", "method": {"name": "HSE06, without phonons or spin–orbit coupling, but for the values that name the coupling", "program": "dft", "known_error": "In our tests on 150 semiconductors to which it gave 1 to 4 eV, HSE06 missed the measured gap by 0.3 eV on average, and was up to about 1 eV too narrow in ionic ones."}, "values": {"band_gap_eV": 1.75, "gap_type": "direct", "valence_top_at": "Γ", "conduction_bottom_at": "Γ", "least_direct_gap_eV": 1.75, "band_gap_with_spin_orbit_eV": 1.74}, "structure": {"cell": {"a": 5.609, "b": 5.685, "c": 9.839, "alpha": 75.33, "beta": 74, "gamma": 61.17}, "sites": [["Sr", "1a", 0, 0, 0], ["Sr", "1a", 0.228, 0.2841, 0.2435], ["Sr", "1a", 0.4872, 0.5437, 0.4799], ["Sr", "1a", 0.7428, 0.7708, 0.7432], ["Mo", "1a", 0.1072, 0.1617, 0.6083], ["Mo", "1a", 0.3952, 0.3865, 0.8533], ["Mo", "1a", 0.6302, 0.6259, 0.103], ["Mo", "1a", 0.8351, 0.9329, 0.367], ["O", "1a", 0.2409, 0.7508, 0.2723], ["O", "1a", 0.2714, 0.1744, 0.7846], ["O", "1a", 0.4901, 0.0067, 0.0406], ["O", "1a", 0.775, 0.7118, 0.2703], ["N", "1a", 0.0112, 0.4991, 0.5287], ["N", "1a", 0.2674, 0.6978, 0.7444], ["N", "1a", 0.468, 0.5324, 0.0038], ["N", "1a", 0.5165, 1.0069, 0.5044], ["N", "1a", 0.7382, 0.2445, 0.2459], ["N", "1a", 0.7605, 0.2203, 0.7693], ["N", "1a", 0.9718, 0.5125, 0.0023], ["N", "1a", 0.9976, 0.0334, 0.498]], "relaxed_in": "r²SCAN", "starting_structure": "a calculated one from the Open Quantum Materials Database"}, "ground_state": {"method": "r²SCAN", "program": "dft", "energy_above_hull_meV_per_atom": 0, "band_gap_eV": 1.12, "magnetic_order": "none"}, "notes_on_the_results": {"notes": ["The gap with spin–orbit coupling is HSE06's, less the 0.01 eV that the coupling takes from the gap in r²SCAN on this structure."]}, "run_times": {"this_property": ["HSE06 single point with band energies (20 atoms, 75 k-points, bands at 7 k-points): 59 s on 32 vCPUs (AMD EPYC).", "r²SCAN+SOC single point with band energies (20 atoms, 32 k-points, with a search for the band edges over many further k-points): 91 s on 16 vCPUs (AMD EPYC).", "Together these used 56 vCPU-minutes.", "Of these, the runs added for a study of the band edges with spin–orbit coupling (methods run: r²SCAN+SOC) used 24 vCPU-minutes.", "A calculation may also rest on runs that weren't added for it."]}}